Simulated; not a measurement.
{"material": "IrGa on CdTe(001)", "family": "metallic compounds on III–V and II–VI semiconductors", "design": {"semiconductor": "CdTe", "face": "(001)", "contact": "IrGa"}, "name": "IrGa on CdTe(001)", "semiconductor": "CdTe", "semiconductor_face": "(001)", "contact": "IrGa", "contact_structure": "relaxed from COD 1523837", "contact_space_group": "Pm-3m", "spin": "none, so any magnetic order is left out", "terminating_element": null, "segregated_element": null, "method": "Periodic cells of alternating semiconductor and contact, each with two interfaces and its own orientation of the contact, which takes the strain. The learned potential PET-MAD chose each cell's endings and arrangement. Our DFT code then relaxed all but the semiconductor's middle in r²SCAN (PAW, 480 eV). A barrier joins r²SCAN's Fermi level to the bulk's HSE06 band edges through the electrostatic potential in that middle, with spin–orbit coupling in the valence edge. It and the interface energy are means of the cell's two interfaces. The interface energy is against the bulk semiconductor and the strained contact, whose strain energy is the learned potential's, at the chemical potentials given, which are in the middle of any range that is left free, and against the pure element for any added atoms. That with no reservoir has each cell at the potentials that favour it least, of those that the two crystals allow. A relaxation has settled once its forces are under 0.12 eV/Å and the next step promises under 0.03 eV, or once they are under 0.35 eV/Å and two steps have gained under 0.03 eV.", "check_against_measurements": {"summary": "This method failed its comparison with measurements on such contacts. Against 47 published barriers of cleanly laid contacts on III–V crystals, nearly all pure metals and two on an antimony-covered face, it was 0.30 eV off (root mean square), and 0.19 eV too low on average. The difference between two contacts on one crystal was 0.22 eV off, which is worse than the 0.17 eV of predicting none, though the difference between two semiconductors under one metal did beat that. These compounds, the ordered alloys and interface energies are unchecked. So these values are this method's, and aren't known to be a real contact's.", "properties": {}}, "notes": ["with one cell, the barrier is that of the arrangement found, and another search could give a different one", "every interface is clean and at 0 K; the search lets the outer 3 to 4 Å of each crystal mix, which for a reactive metal can take up most or all of the contact, as that may be only 11 Å thick", "the search is short and can miss the lowest arrangement, and the barriers have no image lowering or band bending", "the k-mesh is shifted to leave out the zone's centre, so states at a band's very edge aren't sampled; a negative barrier means that the Fermi level lies in the band, and its size is rough", "VASP supplied the band edges' small steps from the k-mesh to the true extrema, and the spin–orbit shift", "the comparison with measurements above has no II–VI crystal; in a separate one, electron barriers on ZnS, ZnTe and CdTe were nearly 0.4 eV too low"], "electron_barrier_eV": 0.49, "hole_barrier_eV": 0.75, "hse06_band_gap_eV": 1.24, "interface_energy_J_per_m2": 0.6, "interface_energy_with_no_reservoir_J_per_m2": 0.92, "values_are": "means over the cells", "cells_without_a_result": 0, "barrier_standard_error_eV": 0.14, "barrier_standard_error_is": "from the 0.14 eV by which such a contact's cells usually scatter", "chemical_potentials_against_the_elements_eV": {"Cd": -0.57, "Te": -0.57, "Ir": -0.43, "Ga": -0.43}, "cells": [{"contact_face": "(100)", "contact_strains_percent": [-3.0, -3.0], "area_angstrom2": 43.0, "formula": "Cd15Ga25Ir21Te15", "electron_barrier_eV": 0.49, "hole_barrier_eV": 0.75, "interface_energy_J_per_m2": 0.6, "rough_electron_barriers_at_the_semiconductors_upper_and_lower_faces_from_the_field_in_its_middle_eV": [0.56, 0.43], "k_mesh": [4, 4, 1], "largest_force_eV_per_angstrom": 0.066, "relaxation_settled": true, "thickest_mixed_layer_angstrom": 0.0, "contact_atoms": 46, "contact_atoms_over_3.6_angstrom_from_the_semiconductors": 35, "structure_from_the_learned_potential": {"lattice_angstrom": [[4.639, 4.639, 0.0], [-4.639, 4.639, 0.0], [-1.767, -1.215, 39.581]], "species": ["Ga", "Ga", "Ga", "Ga", "Ga", "Ir", "Ir", "Ir", "Ir", "Ir", "Ga", "Ga", "Ga", "Ga", "Ga", "Te", "Te", "Cd", "Cd", "Te", "Te", "Cd", "Cd", "Te", "Te", "Cd", "Cd", "Te", "Te", "Cd", "Cd", "Te", "Te", "Cd", "Cd", "Te", "Te", "Cd", "Cd", "Te", "Te", "Cd", "Cd", "Cd", "Te", "Ir", "Ga", "Ga", "Ga", "Ga", "Ga", "Ir", "Ir", "Ir", "Ir", "Ir", "Ga", "Ga", "Ga", "Ga", "Ga", "Ir", "Ir", "Ir", "Ir", "Ir", "Ga", "Ga", "Ga", "Ga", "Ga", "Ir", "Ir", "Ir", "Ir", "Ir"], "cartesian_positions_angstrom": [[-0.069, 2.619, -16.669], [3.633, 4.45, -16.633], [0.853, 5.421, -16.629], [-1.91, 6.323, -16.629], [-2.884, 3.543, -16.622], [1.783, 3.522, -15.056], [2.719, 6.359, -15.03], [-0.983, 4.468, -15.029], [-3.82, 5.399, -15.024], [-0.085, 7.26, -14.685], [0.917, 5.342, -13.476], [-2.001, 6.268, -13.452], [-2.811, 3.581, -13.436], [3.577, 4.518, -13.421], [-0.064, 2.6, -13.376], [-2.347, 4.848, -11.137], [2.321, 5.025, -11.122], [0.071, 3.07, -10.817], [0.039, 9.216, -9.179], [-0.002, 6.634, -8.327], [0.006, 2.471, -8.07], [-2.472, 2.329, -6.557], [2.476, 2.329, -6.553], [-2.32, 4.639, -4.92], [2.32, 4.639, -4.92], [4.639, 4.639, -3.28], [0.0, 4.639, -3.28], [0.0, 2.32, -1.64], [0.0, 6.959, -1.64], [2.32, 6.959, 0.0], [2.32, 2.32, 0.0], [-2.32, 4.639, 1.64], [2.32, 4.639, 1.64], [4.639, 4.639, 3.28], [0.0, 4.639, 3.28], [0.0, 2.32, 4.92], [0.0, 6.959, 4.92], [2.276, 6.976, 6.553], [2.334, 2.34, 6.568], [2.536, 4.684, 8.217], [-2.124, 4.619, 8.221], [0.384, 0.612, 10.04], [0.481, 4.079, 10.083], [-2.132, 2.451, 10.492], [-0.258, 6.96, 10.778], [-0.018, 2.344, 12.073], [1.872, 3.235, 13.302], [-3.708, 5.13, 13.317], [0.013, 6.969, 13.354], [-0.898, 4.212, 13.337], [2.814, 6.024, 13.368], [-2.804, 3.292, 14.84], [0.967, 5.141, 14.875], [3.688, 4.148, 14.876], [-1.819, 6.013, 14.881], [0.009, 2.332, 15.075], [-3.698, 5.084, 16.531], [0.022, 6.969, 16.536], [2.773, 6.039, 16.542], [-0.926, 4.204, 16.537], [1.889, 3.266, 16.538], [-2.776, 3.26, 18.142], [0.94, 5.117, 18.143], [0.013, 2.328, 18.126], [3.721, 4.179, 18.145], [-1.841, 6.038, 18.122], [-0.919, 4.19, 19.736], [2.794, 6.039, 19.739], [1.874, 3.253, 19.735], [-3.692, 5.113, 19.735], [0.008, 6.964, 19.745], [-2.772, 3.262, 21.339], [0.936, 5.113, 21.339], [0.019, 2.326, 21.298], [3.724, 4.175, 21.339], [-1.842, 6.037, 21.371]]}, "structure_relaxed_in_r2scan": {"lattice_angstrom": [[4.639, 4.639, 0.0], [-4.639, 4.639, 0.0], [-1.769, -1.206, 39.575]], "species": ["Ga", "Ga", "Ga", "Ga", "Ga", "Ir", "Ir", "Ir", "Ir", "Ir", "Ga", "Ga", "Ga", "Ga", "Ga", "Te", "Te", "Cd", "Cd", "Te", "Te", "Cd", "Cd", "Te", "Te", "Cd", "Cd", "Te", "Te", "Cd", "Cd", "Te", "Te", "Cd", "Cd", "Te", "Te", "Cd", "Cd", "Te", "Te", "Cd", "Cd", "Cd", "Te", "Ir", "Ga", "Ga", "Ga", "Ga", "Ga", "Ir", "Ir", "Ir", "Ir", "Ir", "Ga", "Ga", "Ga", "Ga", "Ga", "Ir", "Ir", "Ir", "Ir", "Ir", "Ga", "Ga", "Ga", "Ga", "Ga", "Ir", "Ir", "Ir", "Ir", "Ir"], "cartesian_positions_angstrom": [[-0.076, 2.615, -16.654], [3.638, 4.441, -16.621], [0.838, 5.426, -16.624], [-1.909, 6.328, -16.622], [-2.895, 3.534, -16.616], [1.776, 3.538, -15.081], [2.71, 6.35, -15.067], [-1.001, 4.473, -15.056], [-3.808, 5.4, -15.041], [-0.088, 7.259, -14.654], [0.909, 5.334, -13.469], [-2.008, 6.275, -13.443], [-2.805, 3.581, -13.434], [3.575, 4.53, -13.42], [-0.074, 2.588, -13.392], [-2.337, 4.846, -11.133], [2.334, 5.021, -11.116], [0.082, 3.034, -10.835], [0.061, 9.21, -9.17], [-0.006, 6.635, -8.315], [0.003, 2.46, -8.066], [-2.473, 2.327, -6.558], [2.469, 2.332, -6.555], [-2.32, 4.639, -4.92], [2.32, 4.639, -4.92], [4.639, 4.639, -3.28], [0.0, 4.639, -3.28], [0.0, 2.32, -1.64], [0.0, 6.959, -1.64], [2.32, 6.959, 0.0], [2.32, 2.32, 0.0], [-2.32, 4.639, 1.64], [2.32, 4.639, 1.64], [4.639, 4.639, 3.28], [0.0, 4.639, 3.28], [0.0, 2.32, 4.92], [0.0, 6.959, 4.92], [2.273, 6.981, 6.568], [2.328, 2.333, 6.56], [2.576, 4.677, 8.214], [-2.087, 4.63, 8.225], [0.444, 0.562, 10.099], [0.517, 4.084, 10.102], [-2.127, 2.387, 10.47], [-0.269, 6.957, 10.786], [-0.008, 2.345, 12.09], [1.888, 3.296, 13.268], [-3.676, 5.103, 13.283], [0.005, 6.971, 13.356], [-0.933, 4.216, 13.316], [2.784, 6.005, 13.336], [-2.812, 3.29, 14.87], [0.952, 5.142, 14.907], [3.686, 4.158, 14.896], [-1.833, 6.021, 14.879], [-0.002, 2.333, 15.072], [-3.702, 5.096, 16.509], [0.004, 6.974, 16.516], [2.769, 6.039, 16.521], [-0.932, 4.207, 16.512], [1.878, 3.267, 16.511], [-2.778, 3.269, 18.117], [0.938, 5.123, 18.129], [0.008, 2.332, 18.128], [3.713, 4.182, 18.129], [-1.85, 6.039, 18.099], [-0.927, 4.196, 19.724], [2.788, 6.043, 19.73], [1.869, 3.254, 19.724], [-3.698, 5.115, 19.724], [0.001, 6.969, 19.73], [-2.77, 3.269, 21.33], [0.922, 5.123, 21.331], [0.017, 2.32, 21.301], [3.71, 4.172, 21.342], [-1.849, 6.044, 21.364]]}}], "notes_on_the_results": {"notes": ["the search could add or remove atoms at the chemical potentials given, as if from a reservoir, and the interface energy includes what that gained; had the two crystals been their only source, with pure elements left over, the same cells would give 0.92 J/m², or less if those elements reacted in turn", "the calculated gap is 0.2 to 0.4 eV narrower than the measured one"]}, "run_times": ["structure search with the learned potential PET-MAD, 2 runs (76 to 143 atoms): 545 to 924 s each on 16 vCPUs (AMD EPYC).", "r²SCAN relaxation in our DFT code (76 atoms): 90 s on 16 vCPUs (Intel Xeon).", "r²SCAN single point in our DFT code (76 atoms): 191 s on 16 vCPUs (AMD EPYC)."]}